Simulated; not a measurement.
{"material": "amorphous SiO₂/largely crystalline HfO₂ with an oxide layer of 75% Dy and 25% Tl", "family": "dipole layers between amorphous silica and largely crystalline hafnia", "design": {"dopant": "Tl", "codopant": "Dy", "share": 75}, "added_cations_1e14_per_cm2": {"Dy": 5.44, "Tl": 1.81}, "method": "Learned potentials made this structure. NEP89 quenched the two films, and PET-MAD relaxed them, and then, with every mass set to 25 u, melted the middle of the stack at 5000 K, held it at 3200 K for 4.5 ps, cooled it to 1400 K in 9 ps and then to 100 K, and relaxed it. r²SCAN in our DFT code at 500 eV (PAW, Γ point, dipole correction) then relaxed it for up to 12 steps, towards 0.12 eV/Å. Atoms tagged 0 stayed where the potentials put them, and those tagged 2 moved as one body. The undoped stacks' and crystalline oxides' values were calculated beforehand in our DFT code, with the same PAW files. A threshold shift is the vacuum step of a blank, which is the same stack with a layer of HfO₂, less this stack's. The learned potential is poor for open 4f shells, so it melted Y in place of Dy, and only the DFT relaxation tells the two apart. There Dy is trivalent, with its 4f electrons held in the core, so their levels are left out of the gap.", "check_against_measurements": "This method missed its check: for six elements, differences between mean shifts were 0.32 V off, where 0.25 was allowed and predicting no change gives 0.44. That supports a large change's direction, and not its size. The other quantities are unchecked. Measured with Dy alone, in other stacks: about −0.25 V from a 1 nm cap, of which an unknown share reached the interface (Van Elshocht et al., Journal of Vacuum Science and Technology B 27, 209, 2009). No measured shift was compared for Tl.", "limits": "There is no silicon channel, gate metal or fixed charge, and the layer was put at the interface by hand. The potentials have no explicit long-range electrostatics. PET-MAD's energies favour large dipoles more than r²SCAN's do, so it probably exaggerates differences between layers. The slab's free faces can set its gap. The melt's height is fixed by an assumed volume for each oxide, which the added thickness mostly repeats.", "note": "This is one small glass. Its step scatters from glass to glass by 0.6 to 1.2 V, depending on the layer, so only the mean of many is a prediction. A state's shares are as our DFT code divides it among the atoms, and another division would give other shares.", "caution": "Some of these results are doubtful; see the notes after them.", "zero_of_the_shifts": "The blank only adds HfO₂ to HfO₂, which should shift nothing, yet its vacuum step lies 0.26 ± 0.05 V from that of the stack with no layer, for an unknown cause. So the zero of these shifts is unsure by about that much, and those from the blank were mostly more negative than the measured ones.", "threshold_shift_of_all_cells_V": {"mean": -0.504, "standard_error": 0.078, "cells": 124, "mean_from_the_stack_with_no_layer": -0.222}, "r2SCAN": {"vacuum_step_hafnia_less_silica_eV": 0.032, "slab_gap_eV": 4.156, "highest_filled_state_shares": {"O": 0.94, "Si": 0.0, "Hf": 0.04, "Dy": 0.02, "Tl": 0.0}, "lowest_empty_state_shares": {"O": 0.7, "Si": 0.28, "Hf": 0.01, "Dy": 0.01, "Tl": 0.01}, "threshold_shift_V": -1.525, "largest_force_left_eV_per_angstrom": 0.117, "dopants": {"Dy": {"effective_coordination_number": 5.29, "oxygen_bond_angstrom": 2.245, "share_of_its_oxygens_on_Si": 0.26, "share_of_its_oxygens_on_Hf": 0.7}, "Tl": {"effective_coordination_number": 4.25, "oxygen_bond_angstrom": 2.848, "share_of_its_oxygens_on_Si": 0.1, "share_of_its_oxygens_on_Hf": 0.8}}, "Si_O_Si_bridges": 45, "oxygens_on_one_Si": 5, "O_O_bonds": 0}, "HSE06_on_that_structure": {"vacuum_step_hafnia_less_silica_eV": -0.004, "slab_gap_eV": 5.055}, "structure_from_the_learned_potentials": {"cell_angstrom": [10.5, 10.5, 29.0], "elements": "O Si Si O O Si Si O O Si O O Si O O O O O Si O O O O O O O O O Si O O Si O O O Si Si O O O Si O O O Si O O Si O O Si Si Si O Si O O O O Si O O Si Si Si O Si Si O O O O Hf Hf O Hf Hf O O O Hf Hf O O O O O O O O O O Hf O O O Hf Hf Hf O O O O O O Hf O Hf O O O O O O O O O Hf Hf Hf O O O Hf O O O Hf O O Hf Hf Hf O O Hf O O Hf O O Hf O Hf Dy Tl O O O Dy Dy O Dy O O O Dy Tl Dy O O O", "tags": "100010111110100100110000101010101110111100001000010111000110101000100110121112112212122212122221121221112221121211222221211111121211212222111122111111111111111111", "positions_angstrom": [[10.441, 0.151, 9.824], [2.773, 7.508, 6.005], [5.548, 6.995, 6.809], [3.584, 1.217, 7.75], [2.793, 0.951, 10.36], [3.217, 6.475, 8.516], [10.359, 5.018, 10.539], [3.572, 5.406, 12.25], [4.697, 9.93, 9.396], [4.995, 9.47, 12.86], [8.137, 2.288, 9.527], [2.497, 7.604, 7.605], [2.83, 1.138, 12.027], [8.548, 8.969, 5.847], [0.393, 4.509, 6.584], [10.289, 9.142, 11.965], [6.854, 7.806, 7.321], [10.115, 5.268, 8.947], [3.899, 0.852, 9.243], [4.486, 7.992, 12.372], [9.142, 8.653, 8.418], [6.147, 5.694, 6.048], [2.276, 0.732, 5.618], [8.913, 0.657, 7.384], [1.379, 4.491, 10.834], [10.33, 0.14, 5.24], [1.246, 0.808, 12.278], [8.212, 4.478, 7.291], [10.476, 0.202, 11.463], [4.796, 1.503, 5.468], [9.382, 3.882, 11.14], [2.027, 4.667, 6.538], [3.002, 6.433, 10.087], [9.269, 1.221, 11.799], [5.273, 1.74, 9.785], [0.05, 9.358, 8.838], [5.353, 3.597, 9.512], [3.661, 10.426, 12.784], [6.024, 10.133, 11.719], [1.866, 7.543, 12.272], [6.69, 4.342, 6.748], [7.545, 0.778, 5.124], [4.416, 7.71, 5.853], [2.776, 3.269, 6.128], [5.965, 0.04, 10.199], [5.593, 3.934, 7.891], [2.401, 5.958, 5.57], [9.656, 5.201, 7.399], [9.346, 6.672, 6.788], [7.314, 2.514, 12.295], [8.824, 0.057, 5.852], [2.921, 4.945, 10.798], [0.57, 7.834, 11.334], [0.86, 8.277, 9.78], [1.202, 10.078, 5.945], [2.55, 5.073, 8.026], [4.798, 6.534, 8.17], [10.188, 6.462, 11.288], [3.799, 3.881, 9.93], [6.364, 1.635, 5.881], [6.251, 4.17, 10.642], [6.475, 1.238, 7.463], [8.457, 2.542, 11.172], [3.366, 1.736, 6.235], [7.773, 1.135, 8.447], [0.888, 9.844, 7.536], [3.297, 6.979, 12.843], [8.456, 7.984, 7.113], [6.737, 3.186, 5.636], [3.313, 6.836, 14.434], [7.359, 10.411, 9.462], [1.851, 8.677, 5.352], [4.509, 3.322, 19.661], [4.502, 2.234, 23.45], [6.158, 2.246, 20.051], [1.142, 3.271, 19.69], [1.017, 8.6, 19.714], [2.751, 1.086, 23.874], [1.176, 9.77, 18.029], [4.41, 4.774, 18.144], [2.748, 10.152, 22.347], [6.254, 10.15, 22.345], [1.146, 7.132, 18.083], [4.501, 3.487, 21.868], [6.25, 4.817, 14.52], [6.254, 8.778, 23.815], [9.752, 8.776, 23.826], [8.012, 8.739, 21.864], [6.48, 6.564, 16.493], [2.749, 6.338, 23.876], [6.246, 9.85, 20.287], [4.502, 0.763, 22.059], [9.749, 4.897, 22.351], [8.001, 6.015, 22.056], [6.252, 1.085, 23.873], [2.754, 7.408, 20.13], [8.097, 8.32, 19.812], [4.501, 7.485, 23.447], [2.782, 6.037, 18.71], [0.993, 8.739, 21.864], [8.004, 3.489, 21.866], [0.809, 1.838, 18.364], [6.168, 7.436, 19.93], [7.208, 4.203, 17.835], [1.0, 0.766, 22.058], [2.748, 4.898, 22.354], [4.5, 6.012, 22.06], [2.711, 0.658, 18.395], [6.197, 4.744, 20.186], [6.253, 3.527, 23.821], [8.365, 1.766, 18.708], [8.003, 0.766, 22.055], [4.393, 9.947, 18.282], [9.763, 9.835, 20.078], [1.0, 3.488, 21.871], [2.747, 8.778, 23.815], [6.251, 6.337, 23.874], [8.003, 2.233, 23.449], [6.251, 4.899, 22.35], [6.139, 6.045, 18.484], [4.502, 8.737, 21.864], [6.234, 0.611, 16.327], [4.504, 2.057, 17.978], [7.797, 3.375, 19.666], [9.477, 5.564, 16.47], [8.422, 2.958, 15.342], [9.726, 4.334, 19.907], [8.003, 7.485, 23.446], [5.893, 9.386, 14.174], [9.747, 3.525, 23.825], [4.496, 1.798, 15.908], [7.781, 4.673, 15.955], [0.998, 7.486, 23.448], [2.679, 9.948, 20.2], [9.748, 6.333, 23.876], [9.751, 10.147, 22.349], [9.751, 1.082, 23.876], [0.999, 6.014, 22.06], [4.485, 8.62, 19.752], [2.782, 4.65, 20.239], [8.776, 10.219, 15.655], [10.03, 5.906, 18.363], [2.751, 3.528, 23.826], [1.0, 2.232, 23.453], [7.036, 9.009, 16.048], [1.689, 9.136, 15.407], [8.111, 6.592, 18.633], [2.841, 2.136, 19.888], [3.42, 2.553, 12.391], [7.587, 1.269, 14.399], [6.318, 0.673, 18.558], [1.252, 4.604, 18.192], [4.58, 5.601, 15.679], [3.767, 3.622, 15.553], [7.843, 9.383, 18.114], [4.345, 7.219, 18.083], [5.408, 3.575, 12.82], [1.167, 3.209, 15.679], [9.67, 0.299, 17.804], [2.815, 0.809, 16.272], [9.956, 7.292, 19.976], [5.535, 1.914, 14.188]]}, "structure_after_r2SCAN": {"cell_angstrom": [10.5, 10.5, 29.0], "elements": "O Si Si O O Si Si O O Si O O Si O O O O O Si O O O O O O O O O Si O O Si O O O Si Si O O O Si O O O Si O O Si O O Si Si Si O Si O O O O Si O O Si Si Si O Si Si O O O O Hf Hf O Hf Hf O O O Hf Hf O O O O O O O O O O Hf O O O Hf Hf Hf O O O O O O Hf O Hf O O O O O O O O O Hf Hf Hf O O O Hf O O O Hf O O Hf Hf Hf O O Hf O O Hf O O Hf O Hf Dy Tl O O O Dy Dy O Dy O O O Dy Tl Dy O O O", "tags": "100010111110100100110000101010101110111100001000010111000110101000100110121112112212122212122221121221112221121211222221211111121211212222111122111111111111111111", "positions_angstrom": [[10.379, 0.166, 9.784], [2.773, 7.508, 6.005], [5.548, 6.995, 6.809], [3.584, 1.217, 7.75], [2.678, 1.002, 10.282], [3.217, 6.475, 8.516], [10.296, 5.045, 10.544], [3.478, 5.486, 12.26], [4.657, 9.967, 9.406], [4.835, 9.541, 12.787], [8.101, 2.328, 9.485], [2.497, 7.604, 7.605], [2.675, 1.214, 11.945], [8.548, 8.969, 5.847], [0.393, 4.509, 6.584], [10.131, 9.164, 11.901], [6.854, 7.806, 7.321], [10.115, 5.268, 8.947], [3.856, 0.881, 9.253], [4.337, 8.072, 12.249], [9.142, 8.653, 8.418], [6.147, 5.694, 6.048], [2.276, 0.732, 5.618], [8.913, 0.657, 7.384], [1.317, 4.545, 10.846], [10.33, 0.14, 5.24], [1.11, 0.836, 12.216], [8.212, 4.478, 7.291], [10.344, 0.225, 11.421], [4.796, 1.503, 5.468], [9.323, 3.909, 11.134], [2.027, 4.667, 6.538], [2.969, 6.446, 10.076], [9.142, 1.246, 11.735], [5.228, 1.775, 9.804], [0.05, 9.358, 8.838], [5.325, 3.645, 9.509], [3.523, 10.506, 12.661], [5.952, 10.172, 11.713], [1.727, 7.576, 12.223], [6.69, 4.342, 6.748], [7.545, 0.778, 5.124], [4.416, 7.71, 5.853], [2.776, 3.269, 6.128], [5.93, 0.086, 10.198], [5.593, 3.934, 7.891], [2.401, 5.958, 5.57], [9.656, 5.201, 7.399], [9.346, 6.672, 6.788], [7.204, 2.587, 12.229], [8.824, 0.057, 5.852], [2.863, 4.971, 10.817], [0.441, 7.861, 11.308], [0.835, 8.281, 9.774], [1.202, 10.078, 5.945], [2.55, 5.073, 8.026], [4.798, 6.534, 8.17], [10.058, 6.493, 11.259], [3.776, 3.927, 9.947], [6.364, 1.635, 5.881], [6.237, 4.262, 10.594], [6.475, 1.238, 7.463], [8.366, 2.595, 11.14], [3.366, 1.736, 6.235], [7.773, 1.135, 8.447], [0.888, 9.844, 7.536], [3.167, 7.077, 12.791], [8.456, 7.984, 7.113], [6.737, 3.186, 5.636], [3.125, 7.01, 14.375], [7.329, 10.436, 9.472], [1.851, 8.677, 5.352], [4.19, 3.681, 19.357], [4.162, 2.625, 23.166], [5.819, 2.617, 19.786], [0.826, 3.655, 19.398], [0.695, 8.962, 19.45], [2.411, 1.477, 23.59], [0.844, 10.131, 17.766], [4.097, 5.115, 17.794], [2.409, 10.543, 22.063], [5.914, 10.541, 22.061], [0.832, 7.504, 17.801], [4.162, 3.878, 21.585], [6.086, 4.932, 14.32], [5.914, 9.168, 23.531], [9.412, 9.167, 23.543], [7.673, 9.13, 21.58], [6.219, 6.798, 16.217], [2.41, 6.729, 23.592], [5.896, 10.215, 20.018], [4.162, 1.154, 21.776], [9.409, 5.288, 22.067], [7.661, 6.406, 21.772], [5.913, 1.476, 23.59], [2.428, 7.78, 19.846], [7.799, 8.686, 19.562], [4.161, 7.876, 23.163], [2.474, 6.423, 18.42], [0.654, 9.13, 21.58], [7.664, 3.88, 21.583], [0.494, 2.214, 18.079], [5.887, 7.798, 19.679], [6.953, 4.55, 17.613], [0.661, 1.157, 21.774], [2.408, 5.289, 22.07], [4.16, 6.403, 21.777], [2.385, 1.01, 18.126], [5.86, 5.113, 19.896], [5.913, 3.918, 23.538], [8.057, 2.113, 18.503], [7.664, 1.157, 21.771], [4.074, 10.302, 18.012], [9.446, 10.203, 19.804], [0.66, 3.879, 21.587], [2.407, 9.169, 23.531], [5.912, 6.728, 23.59], [7.664, 2.624, 23.165], [5.912, 5.29, 22.067], [5.862, 6.408, 18.238], [4.163, 9.128, 21.58], [6.044, 0.822, 16.106], [4.218, 2.39, 17.666], [7.481, 3.711, 19.434], [9.216, 5.914, 16.189], [8.239, 3.134, 15.294], [9.407, 4.715, 19.617], [7.663, 7.876, 23.163], [5.643, 9.436, 14.136], [9.407, 3.916, 23.541], [4.25, 1.908, 15.637], [7.582, 4.91, 15.739], [0.658, 7.877, 23.164], [2.346, 10.328, 19.915], [9.408, 6.724, 23.592], [9.412, 10.538, 22.065], [9.411, 1.473, 23.592], [0.659, 6.404, 21.776], [4.183, 8.982, 19.485], [2.47, 5.033, 19.935], [8.604, 10.381, 15.467], [9.722, 6.27, 18.089], [2.411, 3.918, 23.542], [0.661, 2.623, 23.169], [6.863, 9.147, 15.908], [1.237, 9.336, 15.29], [7.815, 7.039, 18.283], [2.527, 2.518, 19.577], [3.203, 2.656, 12.277], [7.429, 1.438, 14.319], [6.02, 1.022, 18.313], [0.956, 4.971, 17.899], [4.384, 5.703, 15.499], [3.654, 3.726, 15.13], [7.538, 9.78, 17.914], [4.088, 7.572, 17.863], [5.24, 3.655, 12.738], [0.981, 3.458, 15.418], [9.356, 0.668, 17.562], [2.49, 1.07, 15.991], [9.644, 7.642, 19.712], [5.341, 1.919, 13.93]]}, "notes_on_the_results": {"known_limit": "Where our DFT code holds a lanthanide's 4f shell in the core, it uses pslibrary's PAW files with an added f projector. That projector was set by agreement with VASP, so a repeat in VASP isn't wholly independent. "}, "run_times": ["melt and quench of 2 cells with the learned potential PET-MAD, 64 runs (162 atoms): 2,609 to 7,715 s each on 4 vCPUs (AMD EPYC, Intel Xeon).", "r²SCAN relaxation in our DFT code, 124 runs (162 atoms): 99 to 851 s each on 16 vCPUs (AMD EPYC, Intel Xeon).", "HSE06 single point in our DFT code, 4 runs (162 atoms): 441 to 795 s each on 16 vCPUs (AMD EPYC, Intel Xeon)."]}